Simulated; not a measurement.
{"formula": "Na2GdYO4", "space_group": "I-4m2", "property": "magnetocrystalline anisotropy and orbital moments", "method": {"name": "r²SCAN with spin–orbit coupling, in the projected form, by second variation, and then self-consistently", "program": "dft", "known_error": "On insulators of Gd and Eu in our tests, the results that passed our checks missed the measured anisotropy by up to 0.4 meV for each such atom. r²SCAN has no unique form for spins that can tilt. On 60 random magnets with small cells, in the DFT code but with older PAW data and coarser k-meshes, the spin–orbit part in its multicollinear form, which we trust less, differed from the projected form's by a median of 21%, and had the other sign for 6."}, "notes": ["A half-filled f shell has next to no orbital moment, so its own anisotropy is small. In our tests on gadolinium and on compounds of it and of europium, the results that passed our checks missed the measured anisotropy by up to 0.4 meV for each such atom in insulators, in r²SCAN, and by up to 1.8 in metals, in PBEsol.", "The anisotropy is for 0 K, and includes the dipolar energy. We haven't tested the orbital moments against measurements.", "The remaining notes are on the crystal's structure and ground state.", "The gap in r²SCAN is typically 20 to 30% too narrow, by our tests.", "r²SCAN can choose the wrong magnetic order, or give one to a crystal that really has none."], "structure": {"cell": {"a": 4.624, "c": 10.357}, "sites": [["Na", "2a", 0, 0, 0], ["Na", "2c", 0, 0.5, 0.25], ["Gd", "2b", 0, 0, 0.5], ["Y", "2d", 0, 0.5, 0.75], ["O", "4e", 0, 0, 0.2751], ["O", "4f", 0, 0.5, 0.5305]], "relaxed_in": "r²SCAN", "starting_structure": "a calculated one from the Open Quantum Materials Database"}, "values": {"anisotropy_constant_MJ_per_m3": 0.03, "anisotropy_energy_meV_per_magnetic_atom": 0.02, "easy_axis": "[110]", "hard_axis": "c", "direction_is_clear_of_the_known_error": false, "orbital_moments_μB": {"spins along [110]": {"Gd": 0.017}, "spins along [1 −1 0]": {"Gd": 0.017}}}, "ground_state": {"method": "r²SCAN", "program": "dft", "energy_above_hull_meV_per_atom": 2, "magnetic_order": "antiferromagnetic"}, "notes_on_the_results": {"notes": ["In the calculated order, spins are opposed in all of the Gd–Gd pairs at 4.62 Å and in half at 6.12 Å. The real crystal's pattern can be another.", "Spin–orbit coupling is added to the collinear state by second variation, and then self-consistently. In r²SCAN the spin moments within atomic spheres are Gd ±6.86 μB. Without spin–orbit coupling, and on a rough k-mesh, the gap is about 4.7 eV. With the coupling, the narrowest in the self-consistent runs is 4.63 eV.", "The easiest direction comes out as [110]. Spins along [1 −1 0] cost 0.0204 meV per magnetic atom more, and along c, the hardest, 0.0475. The barrier between the first two is K = 0.0295 MJ/m³, to within about 0.0001 from the k-points and their smearing. K is less than semilocal functionals can miss by for half-filled f shells, so which direction is easier isn't settled. The order has less symmetry than the crystal, and this is for the domain whose spins are reversed by the shortest step along [1 −1 1] and kept by that along [111].", "In meV per magnetic atom, the energy along [1 −1 0] less that along [110] is made of +0.0001 from spin–orbit coupling in second variation, +0.0000 from making it self-consistent and +0.0203 from the dipolar fields between the atoms (without a sample's shape). Half the change in each element's spin–orbit energy is Na +0.0000, Gd +0.0001, Y +0.0000, O +0.0000. That splits what two elements cause together equally between them, and would add up to the first part if second order were exact.", "Orbital moments are means over a site's atoms, projected on orthogonalised (Löwdin) atomic orbitals, in second variation, and positive where parallel to the atom's spin.", "The dipolar part is summed over the spin density of the run without spin–orbit coupling. It leaves out each atom's field on itself, taking an atom to be all the points that lie nearest to it.", "In its projected form, r²SCAN sees the spin density only along the direction that is being tested, so a tilt of the spins away from that direction has no exchange field.", "The finest k-mesh has 384 points, with a smearing of 0.05 eV. The directions are compared by their free energies at that smearing. The PAW data and the cutoff, of 594 eV, are the defaults of the DFT code."]}, "run_times": {"this_property": ["r²SCAN single point (16 atoms, 48 k-points, spin-polarised): 7 s on 16 vCPUs (Intel Xeon).", "NumPy and SciPy, dipolar sum over the spin density: 4 s on 16 vCPUs (Intel Xeon).", "r²SCAN single point with force-theorem magnetic anisotropy, continued from the converged state (16 atoms, 48 k-points, 384-point k-mesh for the non-self-consistent bands, spin-polarised): 49 s on 16 vCPUs (Intel Xeon).", "r²SCAN+SOC single point, 3 runs (16 atoms, 384 k-points, non-collinear): 53 to 60 s each on 16 vCPUs (Intel Xeon), summing to 2.8 min.", "Together these used 61 vCPU-minutes."]}}